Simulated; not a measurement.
{"formula": "AcVO4", "space_group": "I4_1/amd", "property": "spin–orbit splittings at the band edges", "method": {"name": "r²SCAN with spin–orbit coupling", "program": "dft", "known_error": "In our tests on 11 semiconductors with no atom heavier than tellurium, r²SCAN's split-off energies were typically 5% under the measured ones (in Carrier and Wei, arXiv:cond-mat/0403409), while its gaps are usually too narrow, and its spin splittings have had only one test against measurement (Sakano et al., arXiv:1205.3005)."}, "notes": ["The bands, and so the gap, were made self-consistent with spin–orbit coupling, with no atom moved.", "The crystal has an inversion, which with time reversal keeps every level twofold, so no band's spins are split.", "Coordinates of k are in the reciprocal axes of the conventional cell.", "The remaining notes are on the crystal's structure and ground state.", "In our tests on thirteen oxides of pentavalent V, the gap in r²SCAN was from 13% narrower than the measured one to 30% wider, and more often wider."], "structure": {"origin_choice": 2, "cell": {"a": 7.644, "c": 6.712}, "sites": [["Ac", "4a", 0, 0.75, 0.125], ["V", "4b", 0, 0.25, 0.375], ["O", "16h", 0, 0.0763, 0.2135]], "relaxed_in": "r²SCAN", "starting_structure": "a calculated one, made by putting other elements into a structure from the Materials Project or the Crystallography Open Database and relaxing it with the learned potential PET-OMat"}, "values": {"r²SCAN_gap_without_the_coupling_eV": 3.52, "r²SCAN_gap_with_the_coupling_eV": 3.5, "valence_top_at": "near k = (0, 0, 0.38)", "conduction_bottom_at": "Γ", "valence_spin_splitting_meV": 0, "valence_spin_splitting_coefficient_α_eV_Å": 0, "conduction_spin_splitting_meV": 0, "conduction_spin_splitting_coefficient_α_eV_Å": 0}, "ground_state": {"method": "r²SCAN", "program": "dft", "energy_above_hull_meV_per_atom": 0, "magnetic_order": "none"}, "notes_on_the_results": {"notes": ["Without the coupling, neither edge is a threefold level that lies clear of the other bands, so no split-off energy is given."]}, "run_times": {"this_property": ["r²SCAN+SOC single point with band energies (12 atoms, 45 k-points, with a search for the band edges over many further k-points): 82 s on 16 vCPUs (AMD EPYC)."]}}